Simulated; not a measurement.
{"title": "Hydrogen abstraction by a radical, on β-Si₃N₄(0001) with 6.0 NH₂ and 6.0 NH per nm²: first SiH₂(NHtBu)₂ binds at N–H and loses NHtBu as tBuNH₂; and in this step the radical NH₂ takes a hydrogen from the grafted group's central atom", "sort": "hydrogen abstraction by a radical", "process": "Steps of this sort occur in a plasma's half-cycle of atomic layer deposition. These molecules and this surface are one of many combinations that were calculated for comparison, and need not be a working process.", "equation": "N–SiH₂(NHtBu)* + NH₂ → N–SiH(NHtBu)* + NH₃", "notation": "A star marks what is bound to the surface. The atoms before a grafted atom count the surface's hydrogens that its ligands have taken, and it may be bonded to more. NHtBu is tert-butylamido.", "surface": "β-Si₃N₄(0001) with 6.0 NH₂ and 6.0 NH per nm², carrying the product of N–H* + SiH₂(NHtBu)₂ → N–SiH₂(NHtBu)* + tBuNH₂. Its Si atom is bonded to one NH of the face's own", "molecules": ["SiH₂(NHtBu)₂, bis(tert-butylamino)silane (BTBAS)", "NH₂, amino radical"], "series": [{"series": "on several surfaces: first SiH₂(NHtBu)₂ binds at X–H and loses NHtBu as tBuNH₂; and in this step the radical NH₂ takes a hydrogen from the grafted group's central atom", "what_changes": "the surface", "here": "β-Si₃N₄(0001) with 6.0 NH₂ and 6.0 NH per nm²"}, {"series": "on β-Si₃N₄(0001) with 6.0 NH₂ and 6.0 NH per nm²: first SiH₂(NHtBu)₂ binds at N–H and loses NHtBu as tBuNH₂; and in this step the radical R takes a hydrogen from the grafted group's central atom", "what_changes": "the radical R", "here": "NH₂"}], "method": {"slab": "The slab was cut from the bulk crystal, with five atomic planes. Its lowest layers are held at the bulk's places, and their cut bonds are capped with H. Its top was annealed with the learned potential PET-MAD-S 1.6, and r²SCAN+rVV10 then chose among several forms. The cell has r²SCAN+rVV10's own lattice constants. The crystal's own narrow channels run straight through the slab, to its held back. For this record DFT relaxed all but the 60 held atoms of the slab's 176 (Si₄₆C₄H₅₆N₇₀), in a periodic cell of 13.16 by 13.16 Å at 120° (1.50 nm²) that is 27.5 Å high. Any DFT that went into making the slab beforehand, as for its lattice constants, was done in our DFT code, another plane-wave PAW code.", "dft": "Plane-wave PAW DFT in VASP 6.6.1, with a cutoff of 500 eV, the Γ point alone, Gaussian smearing of 0.01 eV and a dipole correction. Each gas is one molecule in a box, at the same cutoff. The PAW datasets are VASP's C_GW_new, H_GW, N_GW_new and Si, whose projectors are applied in real space on slabs. Structures were converged on r²SCAN+rVV10's own forces, to 0.03 eV/Å unless a doubt says otherwise, by our optimiser, in which a learned potential only chooses the next point. Each energy is then a single point from a fresh start, with its total moment held at a whole number. Where a closed shell on a slab had orbitals that polarise easily, or a narrow gap, a start with opposed moments was tried too, and a triplet if that won, if the gap was narrow or, in r²SCAN+rVV10, if one atom had filled and empty levels close together. A molecule with a small gap was tried at other total moments. Other methods began from r²SCAN+rVV10's moments, and on a slab kept an open shell's total. The lowest state is given, and that search can miss a lower one. The values in HSE06-D3(BJ), rev-vdW-DF2 and RPBE are such single points on r²SCAN+rVV10's structures, and not those methods' own minima or saddles. RPBE has no dispersion term, so can put a state that dispersion binds, as it does a large adsorbed molecule, far too high. Short launches in RPBE start each run, seed its spins, and print the charges of r²SCAN+rVV10's orbitals, which they then hold still. Their energies and forces, of which VASP can warn, aren't used.", "search": "The radical was set down by rule at the 2 most open sites, and the path was sought in DFT from there, with no wider search. Each saddle has a negative curvature in DFT, and was followed down on both sides. Another path, or another reaction altogether, may exist.", "clusters": "A value “on a cluster” is the slab's in HSE06-D3(BJ), plus the named method's less HSE06-D3(BJ)'s on H8N3Si, which is cut from each structure around the reacting atoms, with H on its 2 cut bonds. A gas is its own cluster. Those runs are PySCF's, all-electron and scalar-relativistic (X2C), with density fitting and no counterpoise correction. The functionals are in x2c-TZVPPall with added diffuse functions, and the VV10 and rVV10 terms are evaluated on densities that were converged without them. CCSD(T) is on restricted Hartree–Fock orbitals in x2c-TZVPPall, with a frozen core, and without the empty natural orbitals that MP2 and HSE06 hardly fill. MP2 adds those orbitals and the step to x2c-QZVPPall with diffuse functions, without extrapolating. Whatever the cluster leaves out, such as most of a molecule's binding by dispersion, stays the hybrid's. As a test of the cut, the change from r²SCAN+rVV10 to HSE06-D3(BJ) in the reaction energy differs by 0.02 eV between cluster and slab, or 2% of that value. In six other cases, ωB97M-V's values on a cluster lay a mean 0.07 eV (6%) from its values on the whole slab in our DFT code, mostly binding more, and 0.19 eV (25%) for one adsorption.", "zero_point_terms": "They are harmonic, from the vibrations of 10 atoms at and around the reacting bonds, with all the others held. Each is for r²SCAN+rVV10's own states, and needn't suit a method whose value is between others. DFT's are from central differences of 0.03 Å, which soften the turning of an X–H, so that a free H₂'s or HF's reads up to about 200i cm⁻¹. "}, "known_errors": ["This sort of step hasn't been checked against measurements. Where 17 of our saddles' energies from the gas were set against experiments, mostly for small molecules on silicon and metals, r²SCAN+rVV10 was off by 0.38 eV on average (70% of their mean size), and too low in 16. On the same structures the error was 0.30 eV (55%) in rev-vdW-DF2, 0.28 eV (51%) in RPBE. These checks, and any counts of repeated searches, are from calculations in our DFT code, another code. On our DFT code's structures for 81 cases, VASP's barriers and energies differed from that code's by a mean 0.016 eV in r²SCAN+rVV10 (1.4% of their mean size), by 0.009 eV or less in HSE06-D3(BJ) and RPBE (under 1%), and by 0.031 eV in rev-vdW-DF2 (3%). In the 38 quickest of 64 cases that were repeated whole, r²SCAN+rVV10's values differed by a median 0.013 eV (1%). But three of those searches ended with another path or site, and had values up to fourfold, or 1.5 eV, apart.", "In our DFT code, a finer k-mesh moved barriers and reaction energies by under 0.01 eV on average (under 1%), and by 0.17 eV at most.", "Energies are electronic ones, extrapolated to no smearing, with no zero-point, thermal or entropy terms and no spin–orbit coupling. They hold for this slab and coverage, and the slab's size wasn't varied for this case."], "reacting_bonds": {"site_and_mechanism": "from a SiH₂ bonded to two N", "bonds_to_form": ["N177–H161"], "bonds_to_break": ["Si159–H161"]}, "outcome": "One saddle was found on the path. The path's largest rise is from the path's end to the products apart.", "values": [{"quantity": "barrier", "definition": "The energy of the saddle less that of the path's start.", "eV": {"r²SCAN+rVV10": 0.09, "CCSD(T) on a cluster": 0.25, "HSE06-D3(BJ)": 0.09, "rev-vdW-DF2": -0.03, "RPBE": -0.05, "ωB97M-V on a cluster": 0.23}, "agreement": "The slab's 3 methods with dispersion lie on both sides of zero, and span 0.12 eV. RPBE, without dispersion, has the opposite sign to r²SCAN+rVV10.", "zero_point_term_to_add_eV": {"r²SCAN+rVV10": -0.03}}, {"quantity": "saddle's energy from the gas", "definition": "The energy of the saddle less that of the reactants apart. It's negative where the saddle lies below the gas's level.", "eV": {"r²SCAN+rVV10": -0.21, "CCSD(T) on a cluster": 0.03, "HSE06-D3(BJ)": -0.17, "rev-vdW-DF2": -0.33, "RPBE": -0.05, "ωB97M-V on a cluster": -0.02}, "agreement": "The slab's 3 methods with dispersion agree on the sign, and span 0.16 eV, or 76% of r²SCAN+rVV10's value. RPBE, without dispersion, has the same sign as r²SCAN+rVV10. CCSD(T) on a cluster has the opposite sign to r²SCAN+rVV10.", "zero_point_term_to_add_eV": {"r²SCAN+rVV10": 0.04}}, {"quantity": "reverse barrier", "definition": "The energy of the saddle less that of the path's end.", "eV": {"r²SCAN+rVV10": 0.88, "CCSD(T) on a cluster": 1.01, "HSE06-D3(BJ)": 0.99, "rev-vdW-DF2": 0.88, "RPBE": 0.86, "ωB97M-V on a cluster": 0.97}, "agreement": "The slab's 3 methods with dispersion span 0.11 eV, or 12% of r²SCAN+rVV10's value.", "zero_point_term_to_add_eV": {"r²SCAN+rVV10": -0.16}}, {"quantity": "largest rise", "definition": "Each method's own largest rise from one state to a later one, between the reactants and the products, among the states that it calculated. In r²SCAN+rVV10 it's from the path's end to the products apart.", "eV": {"r²SCAN+rVV10": 0.31, "CCSD(T) on a cluster": 0.27, "HSE06-D3(BJ)": 0.29, "rev-vdW-DF2": 0.27, "RPBE": 0.0, "ωB97M-V on a cluster": 0.26}, "agreement": "The slab's 3 methods with dispersion span 0.04 eV, or 13% of r²SCAN+rVV10's value.", "zero_point_term_to_add_eV": {"r²SCAN+rVV10": -0.05}}, {"quantity": "adsorption energy", "definition": "The energy of the path's start less that of the reactants apart. It's negative where the gas binds, before it reacts. That state is only where the aimed path led, and no other place was searched.", "eV": {"r²SCAN+rVV10": -0.3, "CCSD(T) on a cluster": -0.22, "HSE06-D3(BJ)": -0.26, "rev-vdW-DF2": -0.3, "RPBE": 0.0, "ωB97M-V on a cluster": -0.25}, "agreement": "The slab's 3 methods with dispersion agree on the sign, and span 0.04 eV, or 13% of r²SCAN+rVV10's value.", "zero_point_term_to_add_eV": {"r²SCAN+rVV10": 0.07}}, {"quantity": "reaction energy", "definition": "The energy of the products apart less that of the reactants apart. It's negative where the step releases energy. The surface after was relaxed from this path's end, and may not be in its lowest form.", "eV": {"r²SCAN+rVV10": -0.78, "CCSD(T) on a cluster": -0.71, "HSE06-D3(BJ)": -0.86, "rev-vdW-DF2": -0.94, "RPBE": -0.91, "ωB97M-V on a cluster": -0.73}, "agreement": "The slab's 3 methods with dispersion agree on the sign, and span 0.16 eV, or 21% of r²SCAN+rVV10's value. RPBE, without dispersion, has the same sign as r²SCAN+rVV10.", "zero_point_term_to_add_eV": {"r²SCAN+rVV10": 0.15}}, {"quantity": "reaction energy to the lowest product found", "definition": "The same equation's energy, to the lowest product of a separate search over sites and conformers, which a learned potential proposed and DFT relaxed. No path to that product was calculated. This case's series take this value. Its route or site, before it relaxed: from a SiH₂ bonded to two N. In it Si159 is bonded to H160, N134 and N166.", "eV": {"r²SCAN+rVV10": -0.85, "HSE06-D3(BJ)": -0.94, "rev-vdW-DF2": -1.04, "RPBE": -1.15}, "agreement": "The slab's 3 methods with dispersion agree on the sign, and span 0.19 eV, or 22% of r²SCAN+rVV10's value. RPBE, without dispersion, has the same sign as r²SCAN+rVV10."}, {"quantity": "reaction energy before anything leaves", "definition": "The energy of the path's end less that of the reactants apart.", "eV": {"r²SCAN+rVV10": -1.09, "CCSD(T) on a cluster": -0.98, "HSE06-D3(BJ)": -1.15, "rev-vdW-DF2": -1.21, "RPBE": -0.91, "ωB97M-V on a cluster": -0.99}, "agreement": "The slab's 3 methods with dispersion agree on the sign, and span 0.12 eV, or 11% of r²SCAN+rVV10's value. RPBE, without dispersion, has the same sign as r²SCAN+rVV10.", "zero_point_term_to_add_eV": {"r²SCAN+rVV10": 0.2}}, {"quantity": "desorption energy of what leaves", "definition": "The energy of the products apart less that of the path's end. It includes the surface's relaxation afterwards, and no barrier to it was searched for.", "eV": {"r²SCAN+rVV10": 0.31, "CCSD(T) on a cluster": 0.27, "HSE06-D3(BJ)": 0.29, "rev-vdW-DF2": 0.27, "RPBE": -0.01, "ωB97M-V on a cluster": 0.26}, "agreement": "The slab's 3 methods with dispersion agree on the sign, and span 0.04 eV, or 13% of r²SCAN+rVV10's value.", "zero_point_term_to_add_eV": {"r²SCAN+rVV10": -0.05}}], "rate_constants": {"about": "log₁₀ of rates in s⁻¹ over one saddle at one site, by harmonic transition-state theory. Each takes its method's energies, and r²SCAN+rVV10's quantum vibrations of the atoms that the zero-point terms cover, with those under 50 cm⁻¹ raised to that. The spread is that of the methods with dispersion. It isn't the whole error, since tunnelling, other paths, anharmonic motion and the other atoms' entropy are left out. None is given where a barrier is too low for the theory, or from a molecule that the method binds by under 3kT. They haven't been checked against measurements, and aren't rates of growth or etching.", "tables": [{"of": "From the gas over the saddle. It's for a free site and an ideal gas at 1 Torr, and holds while adsorbed molecules mostly desorb again. None is given where they would mostly fill the site.", "rates": [{"celsius": 100, "log10_per_second": {"r²SCAN+rVV10": null, "CCSD(T) on a cluster": 2.1, "HSE06-D3(BJ)": 4.7, "rev-vdW-DF2": null, "RPBE": 3.1, "ωB97M-V on a cluster": 2.8}}, {"celsius": 200, "log10_per_second": {"r²SCAN+rVV10": 4.9, "CCSD(T) on a cluster": 2.3, "HSE06-D3(BJ)": 4.4, "rev-vdW-DF2": null, "RPBE": 3.1, "ωB97M-V on a cluster": 2.9}}, {"celsius": 300, "log10_per_second": {"r²SCAN+rVV10": 4.6, "CCSD(T) on a cluster": 2.5, "HSE06-D3(BJ)": 4.2, "rev-vdW-DF2": null, "RPBE": 3.2, "ωB97M-V on a cluster": 2.9}}, {"celsius": 400, "log10_per_second": {"r²SCAN+rVV10": 4.4, "CCSD(T) on a cluster": 2.6, "HSE06-D3(BJ)": 4.1, "rev-vdW-DF2": null, "RPBE": 3.2, "ωB97M-V on a cluster": 3.0}}]}, {"of": "From the path's start over the saddle. The molecule can desorb instead, so this doesn't rank gases by how readily they react. Another stretch of the step rises by more than this barrier, so the whole step can be slower.", "rates": [{"celsius": 100, "log10_per_second": {"r²SCAN+rVV10": 11.4, "CCSD(T) on a cluster": 9.2, "HSE06-D3(BJ)": 11.4, "rev-vdW-DF2": null, "RPBE": null, "ωB97M-V on a cluster": 9.5}}, {"celsius": 200, "log10_per_second": {"r²SCAN+rVV10": 11.5, "CCSD(T) on a cluster": 9.8, "HSE06-D3(BJ)": 11.5, "rev-vdW-DF2": null, "RPBE": null, "ωB97M-V on a cluster": 10.0}}, {"celsius": 300, "log10_per_second": {"r²SCAN+rVV10": 11.6, "CCSD(T) on a cluster": null, "HSE06-D3(BJ)": 11.6, "rev-vdW-DF2": null, "RPBE": null, "ωB97M-V on a cluster": 10.4}}, {"celsius": 400, "log10_per_second": {"r²SCAN+rVV10": 11.7, "CCSD(T) on a cluster": null, "HSE06-D3(BJ)": 11.7, "rev-vdW-DF2": null, "RPBE": null, "ωB97M-V on a cluster": 10.6}}]}, {"of": "Backwards from the path's end over the saddle. The molecule can desorb instead, so this doesn't rank gases by how readily they react.", "rates": [{"celsius": 100, "log10_per_second": {"r²SCAN+rVV10": 2.2, "CCSD(T) on a cluster": 0.4, "HSE06-D3(BJ)": 0.7, "rev-vdW-DF2": 2.2, "RPBE": null, "ωB97M-V on a cluster": 0.9}, "spread_in_decades": 1.8}, {"celsius": 200, "log10_per_second": {"r²SCAN+rVV10": 4.2, "CCSD(T) on a cluster": 2.8, "HSE06-D3(BJ)": 3.0, "rev-vdW-DF2": 4.2, "RPBE": null, "ωB97M-V on a cluster": 3.2}, "spread_in_decades": 1.4}, {"celsius": 300, "log10_per_second": {"r²SCAN+rVV10": 5.5, "CCSD(T) on a cluster": 4.3, "HSE06-D3(BJ)": 4.6, "rev-vdW-DF2": 5.5, "RPBE": null, "ωB97M-V on a cluster": 4.7}, "spread_in_decades": 1.2}, {"celsius": 400, "log10_per_second": {"r²SCAN+rVV10": 6.4, "CCSD(T) on a cluster": 5.5, "HSE06-D3(BJ)": 5.6, "rev-vdW-DF2": 6.5, "RPBE": null, "ωB97M-V on a cluster": 5.7}, "spread_in_decades": 1.0}]}]}, "notes": ["HSE06-D3(BJ)'s exact exchange is on VASP's coarser grid (PRECFOCK = Fast). "], "states": {"about": "All of these are r²SCAN+rVV10's, unless a key names another method. An atom's number is its place in the cell, and a bonded neighbour is any atom within about 1.3 times the sum of the covalent radii, which at a saddle can be a mere contact. Energies count from the surface before the step, with any arriving gas far away. An imaginary wavenumber is from DFT's curvature along a direction that the optimiser's model gave, so its size is roughly a lower limit. Stiff vibrations are the harmonic ones above 1300 cm⁻¹, of the atoms around the reacting bonds alone. An atom's moment is that within its Voronoi cell. A slab's gap and edges are those of the whole thin slab at its k-points, surface states and underside included, so they aren't the material's own. Where a molecule has no bound empty level, its LUMO is a state of its box. The dipole is the whole cell's, and is positive where its positive end is on top. Bader's charges are from VASP's smooth valence density, in basins that critic2 found, and in tests lay up to 0.23 e from those of our DFT code (about 6% of Si's, and 10% of H's). ", "in_order": [{"state": "the surface before the step", "is": "a minimum", "lengths_Å": {"Si159–H161": 1.49}, "stiff_vibrations_per_cm": [1348, 2138, 2162, 3381, 3543], "bonded_neighbours_Å": {"Si159": "H160 1.49, H161 1.49, N166 1.71, N134 1.71", "H161": "Si159 1.49"}, "bader_charges_e": {"Si159": 2.88, "H161": -0.68}, "gap_eV": {"r²SCAN+rVV10": 3.77, "HSE06-D3(BJ)": 4.18}, "band_edges_from_the_vacuum_eV": {"r²SCAN+rVV10": {"highest_filled": -4.35, "lowest_empty": -0.59}, "HSE06-D3(BJ)": {"highest_filled": -4.97, "lowest_empty": -0.79}}, "dipole_e_Å": 0.66}, {"state": "the arriving gas", "is": "a molecule of NH₂", "stiff_vibrations_per_cm": [1527, 3339, 3430], "bonded_neighbours_Å": {"N177": "H178 1.03, H179 1.03"}, "bader_charges_e": {"N177": -0.76}, "moments_muB": {"molecule": 1.0, "N177": 0.86}, "homo_lumo_gap_eV": {"r²SCAN+rVV10": 3.94, "HSE06-D3(BJ)": 5.16}}, {"state": "the path's start", "is": "a minimum", "energy_eV": -0.3, "lengths_Å": {"N177–H161": 2.38, "Si159–H161": 1.5}, "stiff_vibrations_per_cm": [1353, 1524, 2124, 2178, 3338, 3428, 3457, 3504], "bonded_neighbours_Å": {"Si159": "H160 1.49, H161 1.50, N166 1.71, N134 1.72", "H161": "Si159 1.50", "N177": "H178 1.03, H179 1.03"}, "bader_charges_e": {"Si159": 2.88, "H161": -0.66, "N177": -0.85, "sum over the atoms from the gas": -0.03}, "moments_muB": {"cell": 1.0, "N177": 0.82}, "gap_eV": {"r²SCAN+rVV10": 1.09, "HSE06-D3(BJ)": 2.09}, "dipole_e_Å": 0.57}, {"state": "the saddle", "is": "a saddle", "energy_eV": -0.21, "lengths_Å": {"N177–H161": 1.65, "Si159–H161": 1.56}, "angles_deg": {"Si159–H161–N177": 168}, "imaginary_wavenumber_per_cm": 224, "stiff_vibrations_per_cm": [1343, 1390, 1515, 2140, 3334, 3357, 3426, 3537], "bonded_neighbours_Å": {"Si159": "H160 1.49, H161 1.56, N166 1.71, N134 1.71", "H161": "Si159 1.56", "N177": "H178 1.03, H179 1.03"}, "bader_charges_e": {"Si159": 2.8, "H161": -0.48, "N177": -0.94}, "moments_muB": {"cell": 1.0, "N177": 0.63, "H161": 0.11}, "gap_eV": {"r²SCAN+rVV10": 1.87, "HSE06-D3(BJ)": 2.79}, "dipole_e_Å": 0.51}, {"state": "the path's end", "is": "a minimum", "energy_eV": -1.09, "lengths_Å": {"N177–H161": 1.02, "Si159–H161": 3.5}, "bonded_neighbours_Å": {"Si159": "H160 1.50, N166 1.71, N134 1.72", "H161": "N177 1.02", "N177": "H178 1.02, H161 1.02, H179 1.02"}, "bader_charges_e": {"Si159": 2.18, "H161": 0.42, "N177": -1.27}, "moments_muB": {"cell": 1.0, "Si159": 0.56, "N134": 0.11}, "gap_eV": {"r²SCAN+rVV10": 2.16, "HSE06-D3(BJ)": 2.72}, "dipole_e_Å": 0.56}, {"state": "the surface after the step", "is": "a minimum", "stiff_vibrations_per_cm": [1335, 2096, 3384, 3545], "bonded_neighbours_Å": {"Si159": "H160 1.50, N166 1.72, N134 1.72"}, "bader_charges_e": {"Si159": 2.17}, "moments_muB": {"cell": 1.0, "Si159": 0.6, "N134": 0.11}, "gap_eV": {"r²SCAN+rVV10": 2.21, "HSE06-D3(BJ)": 2.78}, "band_edges_from_the_vacuum_eV": {"r²SCAN+rVV10": {"highest_filled": -4.03, "lowest_empty": -1.82}, "HSE06-D3(BJ)": {"highest_filled": -4.42, "lowest_empty": -1.64}}, "dipole_e_Å": 0.63}, {"state": "the leaving gas", "is": "a molecule of NH₃", "lengths_Å": {"N177–H161": 1.01}, "stiff_vibrations_per_cm": [1662, 1665, 3448, 3569, 3573], "bonded_neighbours_Å": {"H161": "N177 1.01", "N177": "H178 1.01, H161 1.01, H179 1.01"}, "bader_charges_e": {"H161": 0.4, "N177": -1.22}, "homo_lumo_gap_eV": {"r²SCAN+rVV10": 6.21, "HSE06-D3(BJ)": 6.75}}]}, "structures": {"about": "Positions in Å of the reacting groups and the atoms that hold them, with the vacuum along +z. The slab is periodic in its plane, so two bonded atoms may be printed a cell apart. The minima and saddles are r²SCAN+rVV10's.", "the path's start": "N134 2.00 8.97 14.45; Si159 2.38 9.63 15.99; H160 3.77 10.15 15.97; H161 1.50 10.79 16.32; N166 2.20 8.56 17.31; N177 -0.63 10.02 17.04; H178 -0.50 10.80 17.69; H179 -0.99 10.48 16.19", "the saddle": "N134 1.98 8.95 14.43; Si159 1.75 9.52 16.03; H160 2.64 10.70 16.23; H161 0.29 10.00 16.35; N166 1.93 8.31 17.21; N177 -1.20 10.32 16.97; H178 -0.83 11.05 17.60; H179 -1.46 10.85 16.13", "the path's end": "N134 1.96 8.96 14.45; Si159 1.77 9.56 16.05; H160 2.69 10.74 16.20; H161 -1.50 10.77 16.37; N166 2.02 8.35 17.23; N177 -2.47 11.04 16.54; H178 -2.44 11.72 17.30; H179 -2.76 11.56 15.71"}, "run_times": ["search for the lowest product with the learned potential PET-MAD and D3(BJ), 2 runs (179 to 192 atoms): 596 to 765 s each on 16 vCPUs (AMD EPYC, Intel Xeon).", "first guesses at the step's saddles with the learned potential PET-MAD and D3(BJ) (192 atoms): 577 s on 16 vCPUs (Intel Xeon).", "relaxations with a learned potential, and not DFT (176 atoms): 79 s on one shared H100.", "checks of the proposed structures with the learned potential PET-MAD and D3(BJ) (192 atoms): 125 s on 8 vCPUs (AMD EPYC).", "single points of a molecule or a capped cluster in HSE06-D3(BJ), ωB97M-V, r²SCAN+rVV10, in a triple-zeta basis, in PySCF, 7 runs (3 to 12 atoms): 8 to 103 s each on 8 vCPUs (AMD EPYC, Intel Xeon).", "CCSD(T) of a molecule or a capped cluster in a triple-zeta basis, with MP2 in a quadruple-zeta one, in PySCF, 4 runs (3 to 9 atoms): 6 to 52 s each on 8 vCPUs (AMD EPYC, Intel Xeon).", "CCSD(T) of a molecule or a capped cluster in a triple-zeta basis, with MP2 in a quadruple-zeta one, in PySCF, 3 runs (12 atoms): 154 to 207 s each on 16 vCPUs (AMD EPYC, Intel Xeon)."]}